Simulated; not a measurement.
{"formula": "Sr2Pt2ZnAl", "space_group": "Ibam", "property": "electric field gradients and quadrupole couplings", "method": {"name": "r²SCAN", "program": "dft", "known_error": "In our tests on 74 crystals, 83 quadrupole couplings of various elements lay typically 10% from the measured ones, and within 25% four times in five, though small ones can be far off."}, "notes": ["Spin–orbit coupling is left out, which can move the gradients at and beside Pt. In our tests it moved some heavy elements' by next to nothing, and Bi's in Bi₂Se₃ by over half."], "caution": "Some of these results are doubtful; see the notes after them.", "values": {"sites": null}, "structure": {"cell": {"a": 6.186, "b": 14.471, "c": 6.206}, "sites": [["Sr", "8j", 0.2425, 0.1706, 0], ["Pt", "8j", 0.2365, 0.4074, 0], ["Zn", "4a", 0, 0, 0.25], ["Al", "4b", 0.5, 0, 0.25]], "relaxed_in": "r²SCAN", "starting_structure": "a calculated one from the Alexandria database"}, "ground_state": {"method": "r²SCAN", "program": "dft", "energy_above_hull_meV_per_atom": 14, "magnetic_order": "none"}, "notes_on_the_results": {"notes": ["The gradients are for atoms at rest. Vzz is the tensor's principal value of largest size, in 10²¹ V/m², and η its asymmetry. None is given as a value, since a gradient at Pt didn't settle.", "The gradient at Pt didn't settle, since its Vzz of about +0.47 changes by 0.26 on a coarser mesh of k-points.", "Vzz at other sites: Sr +0.84, Zn −1.08, Al +0.59.", "At another element's site that isn't called unsure, a coarser mesh of k-points may change the gradient by up to a quarter, or by 0.04 × 10²¹ V/m² where it is small."]}, "run_times": {"this_property": ["r²SCAN single point with electric field gradients, 2 runs (12 atoms, 800 eV cutoff): 28 s (320 k-points) and 37 s (864 k-points) on 16 vCPUs (AMD EPYC)."]}}